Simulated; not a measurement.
{"formula": "RbTlPu2Cl8", "space_group": "P2/m", "property": "band gap", "method": {"name": "HSE06, without phonons or spin–orbit coupling", "program": "dft", "known_error": "We have no test on such magnets, and in our tests on four magnetic dioxides of actinides HSE06 missed the measured gap by 0.3 eV on average."}, "notes": ["HSE06 with spin–orbit coupling isn't set up here for magnets.", "Spin–orbit coupling, which is left out, splits a partly filled f shell, and may change this gap markedly.", "Coordinates of k are in the reciprocal axes of the conventional cell.", "The remaining notes are on the crystal's structure and ground state.", "A partly filled 5f shell has several states in r²SCAN, and a calculation can end in one that is up to 0.1 eV per atom above the lowest, with another gap and another ranking of the magnetic orders.", "r²SCAN puts the filled 5f levels of plutonium too high and the empty ones too low, so the real gap may be much wider than r²SCAN's, as it was by 1.5 to 2 eV in our tests of three dioxides.", "r²SCAN+rVV10 can choose the wrong magnetic order, or give one to a crystal that really has none."], "caution": "The crystal's structure or ground state is in some doubt; see the notes after the results.", "structure": {"cell": {"a": 6.011, "b": 8.586, "c": 7.705, "beta": 89.07}, "sites": [["Rb", "1a", 0, 0, 0], ["Tl", "1b", 0, 0.5, 0], ["Pu", "2l", 0.5, 0.2513, 0.5], ["Cl", "2m", 0.2528, 0, 0.6215], ["Cl", "2n", 0.2504, 0.5, 0.6241], ["Cl", "4o", 0.2811, 0.2548, 0.2032]], "relaxed_in": "r²SCAN+rVV10", "starting_structure": "a calculated one from the Alexandria database"}, "values": {"band_gap_eV": 3.59, "gap_type": "direct", "valence_top_at": "Γ", "conduction_bottom_at": "Γ", "least_direct_gap_eV": 3.59, "band_gap_with_spin_orbit_eV": null}, "ground_state": {"method": "r²SCAN+rVV10", "program": "dft", "energy_above_hull_meV_per_atom": 107, "band_gap_eV": 1.1, "band_gap_with_spin_orbit_eV": 0.9, "magnetic_order": "antiferromagnetic"}, "notes_on_the_results": {"notes": ["The conduction bands are as low at the zone-boundary point k = (0.5, 0, 0.5), to within 0.01 eV.", "The remaining notes are on the crystal's structure and ground state.", "The ground state's moments on plutonium are the spins alone, without the orbital moments that spin–orbit coupling brings. The real moments on plutonium, and their order, may be quite different, or they may vanish.", "A run with spin–orbit coupling can settle in several states, so it was started both afresh and from the saved density of a run without the coupling. The start from the density gives the values with the coupling, since it ended 42 meV per Pu atom below the fresh start, which had a gap of 0.88 eV. These starts can't rule out a still lower state. Each run that read the density was on the DFT code, and its time includes a repeat of the run that saved it."]}, "run_times": {"this_property": ["HSE06 single point with band energies, 2 runs (12 atoms, 24 k-points, bands at 5 k-points, spin-polarised): 6.8 to 7.2 min each on 16 vCPUs (Intel Xeon).", "PBEsol+U single point, 2 runs (12 atoms, 8 k-points, spin-polarised): 22 to 35 s each on 4 vCPUs (Intel Xeon).", "PBEsol+U search for the lowest filling of the orbitals (12 atoms, 8 k-points, spin-polarised, light settings): 67 s on 4 vCPUs (Intel Xeon).", "Together these used 3.9 vCPU-hours."]}}